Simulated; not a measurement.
{"formula": "Ba2MgSn3", "space_group": "Cm", "property": "relaxed structure and formation energy", "method": {"name": "r²SCAN", "program": "dft", "known_error": "On alloys and other crystals with few anions or none in our tests, it missed measured formation enthalpies by 0.05 eV per atom and volumes by 1.5% on average. Its competing phases and elements may have used any of our builds. Put on one zero, their energies agreed within 0.13 meV per atom in nine of ten, but about one magnetic run in fifty ended in another state."}, "notes": ["A learned potential took the relaxation's first steps, and DFT finished it. No distortion of lower symmetry was looked for, except any that an order of spins or orbitals brings, so the crystal may be unstable against one.", "The values with spin–orbit coupling rest on a further run, with no atom moved. All the others leave it out.", "The hull is built from a list of measured and predicted phases of these elements, in the same method. Most of those were relaxed by a learned potential and then loosely by DFT, which in a few left the potential's cell as it was.", "A label such as Ba1 counts that element's sites, in the structure's order.", "The formation energy is relative to bcc Ba, hcp Mg and grey Sn.", "Our list of phases has no other structure of this formula, so none was compared.", "r²SCAN puts grey tin, the reference for Sn, about 0.1 eV per atom too far below white tin, the metal (against the real difference in Mehl et al., arXiv:2010.07168). So a metal's formation energy can be about 0.1 eV too high for each Sn atom, as our fit to measured intermetallics also finds, with a wide scatter. That changes its energy above the hull only where elemental Sn is a competing phase."], "caution": "Some of these results are doubtful; see the notes after them.", "values": {"formation_energy_eV_per_atom": -0.639, "energy_above_hull_meV_per_atom": 58, "cohesive_energy_eV_per_atom": 3.23, "band_gap_eV": 0.0, "states_at_fermi_level_per_eV_per_atom": 0.1, "unenhanced_sommerfeld_coefficient_mJ_per_K2_per_mol_of_atoms": 0.23, "density_g_per_cm3": 5.12, "volume_Å3_per_atom": 35.4, "magnetic_order": "none", "formation_energy_with_spin_orbit_eV_per_atom": -0.641, "band_gap_with_spin_orbit_eV": 0.0, "states_at_fermi_level_with_spin_orbit_per_eV_per_atom": 0.1, "dimensions_of_bonding": 3, "is_polar": true, "nearest_neighbours_Å": {"Mg–Sn": 2.79, "Sn–Sn": 2.91, "Ba–Sn": 3.48}, "neighbours": {"Ba1": "9 Sn at 3.54 to 4.16 Å and 3 Mg (1 at 3.70 and 2 at 3.95 Å)", "Ba2": "9 Sn at 3.48 to 4.19 Å and 3 Mg (1 at 3.79 and 2 at 3.81 Å)", "Mg": "3 Sn (2 at 2.79 and 1 at 2.82 Å) and 6 Ba at 3.70 to 3.95 Å", "Sn1": "1 Mg at 2.82 Å, 2 Sn at 2.95 Å and 6 Ba (1 at 3.59, 2 at 3.63 and 3 at 4.06 Å)", "Sn2": "2 Mg at 2.79 Å, 1 Sn at 2.91 Å and 6 Ba at 3.69 to 3.94 Å", "Sn3": "3 Sn (1 at 2.91 and 2 at 2.95 Å) and 6 Ba (3 at 3.48 to 3.54 and 3 at 4.16 to 4.19 Å)"}, "lowest_mixture_of_other_formulas": [{"formula": "BaSn2", "space_group": "P-3m1", "share_of_atoms": 0.5, "formation_energy_eV_per_atom": -0.696, "structure_is_from": "the Materials Project"}, {"formula": "BaMgSn", "space_group": "P4/nmm", "share_of_atoms": 0.5, "formation_energy_eV_per_atom": -0.699}], "energy_above_that_mixture_meV_per_atom": 58}, "structure": {"cell": {"a": 13.345, "b": 4.881, "c": 8.41, "beta": 129.14}, "sites": [["Ba", "2a", 0, 0, 0], ["Ba", "2a", 0.4908, 0, 0.476], ["Mg", "2a", 0.2321, 0, 0.898], ["Sn", "2a", 0.2184, 0, 0.5497], ["Sn", "2a", 0.727, 0, 0.0526], ["Sn", "2a", 0.7979, 0, 0.4586]], "relaxed_in": "r²SCAN", "before_relaxation": {"source": "a calculated one from the Alexandria database", "space_group": "Cm", "cell": {"a": 13.269, "b": 4.939, "c": 8.465, "beta": 129.52}, "sites": [["Ba", "2a", 0, 0, 0], ["Ba", "2a", 0.4926, 0, 0.4722], ["Mg", "2a", 0.2302, 0, 0.8939], ["Sn", "2a", 0.2201, 0, 0.5483], ["Sn", "2a", 0.7263, 0, 0.0497], ["Sn", "2a", 0.8005, 0, 0.4592]]}}, "notes_on_the_results": {"notes": ["The states at the Fermi level are averaged over about 0.1 eV. Its bands overlap so little that this average may be what gives it most of them, so they and the Sommerfeld coefficient are only rough.", "No moments survive from a start with parallel spins.", "It has no gap, as the valence and conduction bands overlap, by at least 0.18 eV.", "With spin–orbit coupling it has no gap, as the valence and conduction bands overlap by at least 0.26 eV. Without it there is none, as they overlap by at least 0.18 eV. The two overlaps come from different k-points, so a change in them needn't all be the coupling's.", "Its bands, in r²SCAN, touch or overlap only slightly, and that functional can close a real gap."]}, "run_times": {"relaxation_and_ground_state": ["The learned potential PET-MAD, first guess at the structure, which DFT may not use (6 atoms): 13 s on 4 vCPUs (AMD EPYC).", "r²SCAN single point, 3 runs (6 atoms): from 15 s (180 k-points, light settings) to 31 s (180 k-points, spin-polarised, light settings) on 4 vCPUs (AMD EPYC), summing to 67 s.", "r²SCAN relaxation, 2 runs (6 atoms): 18 s (192 k-points, 7 steps) and 20 s (400 k-points, 4 steps) on 16 vCPUs (AMD EPYC).", "r²SCAN single point with band energies (6 atoms, 240 k-points, bands at 315 k-points): 16 s on 16 vCPUs (AMD EPYC).", "r²SCAN single point with band energies (6 atoms, 240 k-points, bands at 43 k-points): 16 s on 4 vCPUs (AMD EPYC).", "r²SCAN single point with density of states (6 atoms, 108 k-points, 864-point k-mesh for the density of states): 18 s on 16 vCPUs (AMD EPYC).", "r²SCAN+SOC single point with density of states (6 atoms, 108 k-points, 864-point k-mesh for the density of states): 81 s on 16 vCPUs (AMD EPYC).", "r²SCAN+SOC single point with band energies (6 atoms, 108 k-points, bands at 12 k-points): 14 s on 16 vCPUs (AMD EPYC).", "Together these used 51 vCPU-minutes."]}}